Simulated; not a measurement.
{"formula": "CrRh", "space_group": "Pmma", "property": "magnetic ordering temperature, exchange couplings and magnons", "method": {"name": "r²SCAN linear response, with a classical Monte Carlo", "program": "The DFT code and UppASD 6.0.2"}, "notes": ["The spins are turned slightly, with all the electrons free to relax, and the energy is mapped on E = −Σ J e·e over pairs of unit vectors, so a positive J favours parallel spins.", "The Curie–Weiss temperature is much rougher than an ordering temperature, and can have the wrong sign where couplings compete.", "A coupling's neighbours are the number of such pairs that an atom of its first site has, on average.", "The remaining notes are on the crystal's structure and ground state.", "r²SCAN can give a metal moments that are too large, or that the real one lacks, and can choose the wrong order.", "r²SCAN's large moments on Cr made several metals' volumes over 5% too large in our tests."], "caution": "Some of these results are doubtful; see the notes after them.", "values": {"neel_temperature_K": 754, "mean_field_temperature_K": 1190, "curie_weiss_temperature_K": -1360, "model_keeps_the_order": true, "magnon_bandwidth_meV": 340, "fastest_magnon_speed_km_per_s": 94, "mean_spins_with_what_they_induce_μB": {"Cr": 2.58}, "chief_couplings": [{"pair": "Cr–Cr", "distance_Å": 2.71, "neighbours": 1, "spins": "opposed", "J_meV": -74.6}, {"pair": "Cr–Cr", "distance_Å": 2.71, "neighbours": 1, "spins": "parallel", "J_meV": -41.1}, {"pair": "Cr–Cr", "distance_Å": 2.74, "neighbours": 2, "spins": "opposed", "J_meV": -84.3}, {"pair": "Cr–Cr", "distance_Å": 3.64, "neighbours": 1, "spins": "opposed", "J_meV": -6.3}, {"pair": "Cr–Cr", "distance_Å": 3.64, "neighbours": 1, "spins": "parallel", "J_meV": 6.1}, {"pair": "Cr–Cr", "distance_Å": 3.85, "neighbours": 2, "spins": "parallel", "J_meV": -26.7}, {"pair": "Cr–Cr", "distance_Å": 3.85, "neighbours": 2, "spins": "opposed", "J_meV": -14.5}, {"pair": "Cr–Cr", "distance_Å": 4.3, "neighbours": 2, "spins": "opposed", "J_meV": -25.8}, {"pair": "Cr–Cr", "distance_Å": 4.56, "neighbours": 4, "spins": "half opposed", "J_meV": -10.1}, {"pair": "Cr–Cr", "distance_Å": 5.34, "neighbours": 4, "spins": "parallel", "J_meV": 13.5}, {"pair": "Cr–Cr", "distance_Å": 7.09, "neighbours": 1, "spins": "parallel", "J_meV": 10.5}, {"pair": "Cr–Cr", "distance_Å": 7.09, "neighbours": 1, "spins": "opposed", "J_meV": 6.0}]}, "structure": {"cell": {"a": 4.297, "b": 2.736, "c": 4.591}, "sites": [["Cr", "2e", 0.25, 0, 0.1794], ["Rh", "2f", 0.25, 0.5, 0.6856]], "relaxed_in": "r²SCAN", "starting_structure": "a calculated one from the Alexandria database"}, "ground_state": {"method": "r²SCAN", "program": "dft", "energy_above_hull_meV_per_atom": 0, "magnetic_order": "antiferromagnetic"}, "notes_on_the_results": {"notes": ["In this calculation it is a metal.", "All of one atom's couplings add up to: Cr +346 meV. In such a sum each counts as positive where it favours this order. The model fades them out between 12 and 24 Å, and each sum is of the faded ones, though the chief couplings are given whole. Pairs that the crystal's symmetry relates have different couplings in this order, which no Heisenberg model on a rigid lattice would give. One cause may be that the order strains the cell, so that the pairs' lengths differ from those listed by up to 0.07 Å. The couplings are therefore averaged for all but the magnons, and then add up to: Cr +308 meV. In the model, parallel spins lie 330 meV per spin above this order, with the structure held.", "This order isn't quite stable in the model, but cooling it in UppASD finds nothing that is lower by a thousandth of its energy.", "Couplings that oppose this order cancel 41% of those that favour it. The Monte Carlo's figure is sensitive to errors in that share.", "The magnons are from linear spin-wave theory without anisotropy. The long waves' speed in the slowest direction couldn't be settled. The higher magnons would be broadened by the electrons' spin flips.", "The response is on a k-mesh of 810 points, with a smearing of 0.1 eV.", "A metal's distant couplings converge slowly. In our test on 142 metals of up to 16 atoms, by the force theorem, a k-mesh 1.5 times as fine, with the couplings faded out by 36 Å, changed the mean-field temperature by a median 1%. It changed those stiffnesses and magnon speeds that we would give as values by a median 3%, and one in ten by over 14%, and it reversed the order's stability against small turns in 9 of the metals.", "The remaining notes are on the crystal's structure and ground state.", "In its magnetic order, a distortion strains the crystal by up to 0.7% and shifts atoms by up to 0.04 Å, which is averaged out in the structure that is given."]}, "run_times": {"this_property": ["r²SCAN single point (8 atoms, 150 k-points, spin-polarised, light settings): 9 s on 4 vCPUs (AMD EPYC).", "r²SCAN single point with exchange couplings (8 atoms, 810 k-points, spin-polarised): 7.9 min on 8 vCPUs (Intel Xeon).", "UppASD, classical Heisenberg Monte Carlo temperature scan with the model's ground state and spin waves (4 spins and 4,308 couplings per cell, supercells of some thousands of spins): 7.2 min on 4 vCPUs (AMD EPYC).", "Together these used 93 vCPU-minutes."]}}